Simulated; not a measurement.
{"formula": "Pd3Sn", "space_group": "Pm-3m", "property": "relaxed structure and ground state", "method": {"name": "optB88-vdW", "program": "VASP 6.6.1", "in_general": "The crystal is relaxed with density functional theory in VASP, a plane-wave PAW code, using optB88-vdW, a nonlocal van der Waals functional, with spin. DFT starts from a learned potential's guess (PET-MAD or PET-OMat) where that lies near the starting structure, and from the starting structure too where the guess goes far. A few collinear magnetic orders are tried wherever a moment survives, and the relaxation keeps the starting symmetry unless such an order lowers it. All this is at 0 K, for perfectly ordered crystals, without zero-point energy, spin–orbit coupling or a Hubbard U. VASP gives the energies, forces and stresses, and our own optimiser moves the atoms and the cell, with the stress corrected for the finite cutoff."}, "values": {"volume_Å3_per_atom": 16.46, "density_g_per_cm3": 11.05, "formation_energy_eV_per_atom": -0.481, "band_gap_eV": 0.0, "magnetic_order": "none"}, "structure": {"cell": {"a": 4.038}, "sites": [["Pd", "3c", 0, 0.5, 0.5], ["Sn", "1a", 0, 0, 0]], "relaxed_in": "optB88-vdW", "starting_structure": "a measured one from the Crystallography Open Database", "before_relaxation": {"space_group": "Pm-3m", "cell": {"a": 3.967}, "sites": [["Pd", "3c", 0, 0.5, 0.5], ["Sn", "1a", 0, 0, 0]]}}, "measured": ["Measured at an unlisted temperature: a = 3.967 Å (Shelton et al., The Canadian Mineralogist 19, 599, 1981; COD 9004160). The relaxed volume is 5.5% larger."], "notes_on_the_results": {"notes": ["Relaxed Pd₃Sn: space group Pm-3m, 4 atoms in the primitive cell, 16.46 Å³ per atom, 11.05 g/cm³", "Neighbours: Pd has 8 Pd at 2.86 Å and 4 Sn at 2.86 Å [cuboctahedron]. Sn has 12 Pd at 2.86 Å [cuboctahedron].", "Formation energy: −0.481 eV per atom, from fcc Pd (space group Fm-3m, ferromagnetic in optB88-vdW, unlike the real metal) and grey Sn (space group Fd-3m).", "Magnetism: no moments. No lower state came from starting with parallel spins.", "Band gap (optB88-vdW): none, as the valence and conduction bands overlap, by at least 0.57 eV. The density of states at the Fermi level, averaged over about 0.1 eV, is 0.22 per eV per atom."]}, "run_times": {"this_calculation": ["VASP, optB88-vdW single point, 3 runs (4 atoms, light settings): from 16 s (500 k-points) to 29 s (500 k-points, spin-polarised) on 16 vCPUs, summing to 64 s.", "The learned potential PET-OMat, finite-difference Hessian to precondition DFT's relaxation, 2 runs (4 atoms): 6 to 9 s each on 4 vCPUs (AMD EPYC).", "VASP, optB88-vdW relaxation, 2 runs (4 atoms, 3 steps): 47 s (500 k-points) and 90 s (13×13×13 k-mesh) on 16 vCPUs (Intel Xeon).", "VASP, optB88-vdW single point with band energies (4 atoms, 686 k-points, bands at 325 k-points): 1.9 min on 16 vCPUs (AMD EPYC).", "Together these used 85 vCPU-minutes."]}}